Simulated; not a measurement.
{"formula": "Tl3NpO6", "space_group": "Fm-3m", "property": "relaxed structure and formation energy", "method": {"name": "r²SCAN", "program": "dft", "known_error": "On compounds of Pa to Cm in our tests, with or without rVV10, it missed over 50 measured formation enthalpies by 0.07 to 0.08 eV per atom and 147 volumes by 2.2% on average."}, "notes": ["A learned potential took the relaxation's first steps, and DFT finished it. No distortion of lower symmetry was looked for, except any that an order of spins or orbitals brings, so the crystal may be unstable against one.", "The values with spin–orbit coupling rest on a further run, with no atom moved. All the others leave it out. With Pa to Cm we haven't tested the coupling's effect on the formation energy against measurement, and it can differ much between functionals and between programs.", "The hull is built from a list of measured and predicted phases of these elements, in the same method. Most of those were relaxed by a learned potential and then loosely by DFT, which in a few left the potential's cell as it was.", "In our tests the cohesive energies of Th to Cm missed by up to 1 eV per atom.", "Without spin–orbit coupling, which lowers free atoms of Tl, Pb, Bi and Po, the cohesive energy is too high.", "A label such as Tl1 counts that element's sites, in the structure's order.", "The formation energy is relative to hcp Tl, α-Np and O₂ molecules.", "Our list of phases has no other structure of this formula, so none was compared.", "Neptunium has no stable isotope, so this crystal is radioactive.", "Its two gaps alone don't show whether spin–orbit coupling has inverted the bands.", "Where empty 5f levels set the gap, that in r²SCAN can be far narrower than a hybrid functional's, and we haven't tested it against measurement.", "With spin–orbit coupling a gap in r²SCAN is usually too narrow, unless the bands are inverted, so it needn't be nearer the real one than the gap without."], "caution": "Some of these results are doubtful; see the notes after them.", "structure": {"cell": {"a": 8.581}, "sites": [["Tl", "4a", 0, 0, 0], ["Tl", "8c", 0.25, 0.25, 0.25], ["Np", "4b", 0.5, 0.5, 0.5], ["O", "24e", 0.2653, 0, 0]], "relaxed_in": "r²SCAN", "before_relaxation": {"source": "a calculated one from the Alexandria database", "space_group": "Fm-3m", "cell": {"a": 8.698}, "sites": [["Tl", "4a", 0, 0, 0], ["Tl", "8c", 0.25, 0.25, 0.25], ["Np", "4b", 0.5, 0.5, 0.5], ["O", "24e", 0.2668, 0, 0]]}}, "values": {"formation_energy_eV_per_atom": -1.62, "energy_above_hull_meV_per_atom": 102, "cohesive_energy_eV_per_atom": 4.39, "band_gap_eV": 0.37, "gap_is_direct": true, "least_direct_gap_eV": 0.37, "density_g_per_cm3": 9.95, "volume_Å3_per_atom": 15.79, "magnetic_order": "none", "formation_energy_with_spin_orbit_eV_per_atom": -1.608, "band_gap_with_spin_orbit_eV": 0.21, "least_direct_gap_with_spin_orbit_eV": 0.21, "dimensions_of_bonding": 3, "is_polar": false, "nearest_neighbours_Å": {"Np–O": 2.01, "Tl–O": 2.28}, "neighbours": {"Tl1": "6 O at 2.28 Å [TlO₆ octahedron]", "Tl2": "12 O at 3.04 Å [TlO₁₂ cuboctahedron]", "Np": "6 O at 2.01 Å [NpO₆ octahedron]", "O": "1 Np at 2.01 Å and 5 Tl (1 at 2.28 and 4 at 3.04 Å)"}, "shortest_distances_of_other_pairs_Å": {"Tl–Tl": 3.72, "Tl–Np": 3.72}, "lowest_mixture_of_other_formulas": [{"formula": "Tl2O3", "space_group": "Ia-3", "share_of_atoms": 0.375, "formation_energy_eV_per_atom": -0.783, "structure_is_from": "the Materials Project"}, {"formula": "Tl2NpO4", "space_group": "I4/mmm", "share_of_atoms": 0.35, "formation_energy_eV_per_atom": -2.129, "structure_is_by_analogy": true}, {"formula": "Tl2Np2O7", "space_group": "Imma", "share_of_atoms": 0.275, "formation_energy_eV_per_atom": -2.484, "structure_is_by_analogy": true}], "energy_above_that_mixture_meV_per_atom": 102}, "notes_on_the_results": {"notes": ["With a gap as narrow as this crystal's, r²SCAN can put the wrong valley lowest, as it does in Ge.", "Through its 6 O, Tl1 shares faces with 8 Tl, and corners with 6 Np. Through its 12 O, Tl2 shares faces with 10 Tl and 4 Np, and corners with 12 Tl. Through its 6 O, Np shares faces with 8 Tl, and corners with 6 Tl.", "No moments survive from a start with parallel spins.", "The band gap is direct, at X."]}, "run_times": {"relaxation_and_ground_state": ["The learned potential PET-OMat, first guess at the structure, which DFT may not use (10 atoms): 8 s on 4 vCPUs (Intel Xeon).", "r²SCAN single point, 4 runs (10 atoms): from 6 s (6×6×6 k-mesh) to 40 s (4×4×4 k-mesh, spin-polarised) on 4 vCPUs (Intel Xeon), summing to 69 s.", "r²SCAN relaxation (10 atoms, 5×5×5 k-mesh, 4 steps): 13 s on 4 vCPUs (Intel Xeon).", "r²SCAN single point with band energies, 2 runs (10 atoms, 5×5×5 k-mesh): 6 s (bands at 12 k-points) and 10 s (bands at 47 k-points) on 4 vCPUs (Intel Xeon).", "r²SCAN+SOC single point with band energies (10 atoms, 4×4×4 k-mesh, bands at 8 k-points): 29 s on 4 vCPUs (Intel Xeon).", "r²SCAN+SOC single point with band energies (10 atoms, 4×4×4 k-mesh, with a search for the band edges over many further k-points): 24 s on 16 vCPUs (Intel Xeon).", "Together these used 15 vCPU-minutes."]}}